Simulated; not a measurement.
{"formula": "AgNpO2(SeO3)", "space_group": "P2_1/c", "property": "effective masses", "method": {"name": "r²SCAN without spin–orbit coupling or phonons, as the bare bands' conductivity masses, averaged over each edge's carriers at 300 K", "program": "The DFT code and BoltzTraP2 26.3.1"}, "notes": ["A carrier's mass is the harmonic mean over directions.", "The distance to the next band is the least at one k-point, among the states within 0.1 eV of the edge.", "The moments are held in their order, which a real crystal may have lost at 300 K. Another order, even of nearly the same energy, can halve or double a heavy mass.", "Values are capped at 50 mₑ. A heavier mass is only rough, and the interpolation's noise can make it far too light.", "In reality an actinide's 5f bands are much changed by spin–orbit coupling and by correlation, which are left out, so the figures for any edge that is made of them are only a rough guide.", "Coordinates of k are in the reciprocal axes of the conventional cell.", "The remaining notes are on the crystal's structure and ground state.", "A real form can lie above another if it is made at high pressure or temperature. DFT can also misrank two forms, as r²SCAN puts rutile above anatase, and hcp Co above bcc.", "A partly filled 5f shell has several states in r²SCAN, and a calculation can end in one that is up to 0.1 eV per atom above the lowest, with another gap and another ranking of the magnetic orders.", "The ground state's moments on neptunium are the spins alone, without the orbital moments that spin–orbit coupling brings. The real moments on neptunium, and their order, may be quite different, or they may vanish.", "r²SCAN puts the filled 5f levels of neptunium too high and the empty ones too low, so the real gap may be much wider than r²SCAN's, as it was by 1.5 to 2 eV in our tests of three dioxides.", "r²SCAN can choose the wrong magnetic order, or give one to a crystal that really has none."], "caution": "Some of these results are doubtful; see the notes after them.", "values": {"electron_mass_mₑ": 38, "electron_masses_by_direction_mₑ": {"along a": 13, "along b": "over 50", "normal to the ab plane": "over 50"}, "electron_density_of_states_mass_mₑ": 22, "effective_density_of_conduction_states_at_300_K_per_cm3": 2.6e+21, "conduction_bottom_at": "zone-boundary point k = (0, 0, 0.5)", "distance_to_the_next_conduction_band_of_its_spin_eV": 0.0, "hole_mass_mₑ": 45, "hole_masses_by_direction_mₑ": {"along b": 24, "along a": 41, "normal to the ab plane": "over 50"}, "hole_density_of_states_mass_mₑ": 22, "effective_density_of_valence_states_at_300_K_per_cm3": 2.6e+21, "valence_top_at": "zone-boundary point k = (0.5, 0, −0.5)", "distance_to_the_next_valence_band_of_its_spin_eV": 0.0}, "structure": {"cell": {"a": 4.312, "b": 9.626, "c": 11.883, "beta": 105.08}, "sites": [["Ag", "4e", 0.1075, 0.1067, 0.4092], ["Np", "4e", 0.4933, 0.1592, 0.7417], ["Se", "4e", 0.172, 0.5844, 0.3898], ["O", "4e", 0.0177, 0.0424, 0.7896], ["O", "4e", 0.0357, 0.7312, 0.3124], ["O", "4e", 0.3851, 0.0653, 0.6005], ["O", "4e", 0.4007, 0.7524, 0.6171], ["O", "4e", 0.4613, 0.0862, 0.1389]], "relaxed_in": "r²SCAN", "starting_structure": "a measured one from the Crystallography Open Database"}, "ground_state": {"method": "r²SCAN", "program": "dft", "energy_above_hull_meV_per_atom": 15, "magnetic_order": "antiferromagnetic", "kind_of_order_is_decided_in_this_method": false}, "notes_on_the_results": {"notes": ["Electrons, whose edge lies at the zone-boundary point k = (0, 0, 0.5): 13.0 mₑ along a, 770 along b and over 28000 normal to the ab plane, with a harmonic mean of 38.5. Their density-of-states mass, with all bands and valleys, is 22.3 mₑ. At the edge's own wavevector, the next band of its spin lies 0.01 eV higher. Among the states within 0.1 eV of the edge, that vertical distance falls to zero.", "The valence band comes within 0.02 eV of its top at the zone-boundary point k = (0, 0, 0.5) too.", "Holes, whose edge lies at the zone-boundary point k = (0.5, 0, −0.5): 24.2 mₑ along b, 40.6 along a and over 2200 normal to the ab plane, with a harmonic mean of 45.2. Their band comes within 0.02 eV of that edge at the zone-boundary point k = (0, 0, 0.5), where the gap counts as direct. Their density-of-states mass, with all bands and valleys, is 22.2 mₑ. At the edge's own wavevector, the next band of its spin lies 0.06 eV lower. Among the states within 0.1 eV of the edge, that vertical distance falls to zero.", "HSE06 puts the conduction bottom near k = (0.2, 0, −0.2), so the electrons' masses may differ from these.", "HSE06 puts the valence top at zone-boundary point k = (0.5, 0, 0), so the holes' masses may differ from these.", "The gap of these bands, 1.64 eV, is well under HSE06's, 3.94, so their edges may be other states than the real ones, or have other shapes.", "The remaining notes are on the crystal's structure and ground state.", "The crystal lies 15 meV per atom above another structure of this formula, a measured one (COD 4313777) in space group P-1.", "The magnetic order is undecided, since the lowest states are too close to rank with confidence."], "on_the_method": {"known_error": "We have no test on magnets or on bands as narrow as its electrons' and holes', whose masses depend strongly on the functional, and whose real carriers often hop as small polarons."}}, "run_times": {"this_property": ["r²SCAN single point with band energies, 5 runs (32 atoms, 84 k-points, spin-polarised): from 2.9 min (bands at 61 k-points) to 17 min (bands at 320 k-points) on 16 vCPUs, summing to 38 min.", "BoltzTraP2, band interpolation and Boltzmann transport (32 atoms, 18 bands, 77 irreducible k-points): 5 s on 4 vCPUs (AMD EPYC).", "Together these used 10 vCPU-hours."]}}